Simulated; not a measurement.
{"formula": "Ag3VSe2S2", "space_group": "Cmm2", "property": "lattice thermal conductivity", "of": {"temperature_K": 300}, "method": {"name": "the phonons' Boltzmann equation with three-phonon, four-phonon and isotope scattering, and wave-like tunnelling between branches, on forces from r²SCAN+rVV10", "program": "The DFT code, phono3py 4.13 and FourPhonon 1.3, with our own scripts for the force constants", "known_error": "In our test of r²SCAN near 300 K on 7 crystals with such strongly damped phonons, it was typically a factor of 1.4 from the measured value, and mostly too low."}, "notes": ["Se and S are ordered here on sites with like surroundings, over which a real sample may mix them at random. The conductivity is the ordered model's. Scattering by disorder is left out, so the disordered alloy's may be several times lower, above all where it mixes unlike masses.", "The conductivity is a mean over directions, for the perfect lattice as it is at 0 K, whether or not that survives to this temperature.", "The force constants were fitted to the forces in 178 randomly displaced supercells, with Born charges found by perturbation theory with r²SCAN.", "The strongest bonds set the cubic forces' share, which says little of a loosely held atom.", "The carriers' medians are weighted by the heat that each mode carries, and that of the free path needn't be the product of the other two. These medians follow whichever modes still carry the heat, so more scattering can raise them.", "Branches are counted from the lowest at each wavevector.", "The phonons' mesh has 1,386 wavevectors, and a listed mode's share of the heat is that of all its equivalent wavevectors together. The modes nearest Γ also stand for the longer waves that the mesh misses, so their shares, and those of the lowest frequencies, depend on the mesh. The four-phonon rates are sampled at random, so the lifetime and share of a mode that is scattered mostly that way can be far off.", "Tunnelling between branches is in the conductivity, and is left out of the shares of the heat and of the medians.", "An element's sites are numbered in the order in which the structure lists them.", "Wavevectors q are in the reciprocal axes of the conventional cell.", "The remaining notes are on the crystal's structure and ground state.", "r²SCAN+rVV10 puts Cu's and Ag's filled d levels too high, so such a compound's gap is typically 0.6 to 1.1 eV too narrow, and can close."], "caution": "Some of these results are doubtful; see the notes after them.", "structure": {"cell": {"a": 8.184, "b": 8.775, "c": 5.996}, "sites": [["Ag", "2a", 0, 0, 0], ["Ag", "4c", 0.25, 0.25, 0.5033], ["V", "2a", 0, 0, 0.4994], ["Se", "4d", 0.2411, 0, 0.7286], ["S", "4e", 0, 0.2061, 0.2837]], "relaxed_in": "r²SCAN+rVV10", "starting_structure": "a calculated one from the Open Quantum Materials Database"}, "values": {"conductivity_W_per_m_K": 1.1, "conductivity_by_axis_W_per_m_K": {"a": 1.0, "b": 1.1, "c": 1.1}, "isotopically_pure_conductivity_W_per_m_K": 1.1, "conductivity_in_100_nm_grains_W_per_m_K": 0.76, "conductivity_by_axis_within_one_100_nm_grain_W_per_m_K": {"a": 0.72, "b": 0.79, "c": 0.76}, "frequency_below_which_heat_is_carried_in_100_nm_grains_cm-1": {"50%": 22, "90%": 56}, "percent_of_heat_by_the_lowest_three_branches_in_100_nm_grains": 68, "lattice_thermal_diffusivity_mm2_per_s": 0.76, "isochoric_heat_capacity_MJ_per_m3_K": 1.43, "heat_carriers": {"median_free_path_nm": 33, "median_speed_km_per_s": 1.5, "median_lifetime_ps": 21, "percent_of_heat_capacity_that_carries_half_the_heat": 0.64}, "frequency_below_which_heat_is_carried_cm-1": {"50%": 18, "90%": 50}, "percent_of_heat_by_frequency_cm-1": {"0 to 10": 13, "10 to 20": 44, "20 to 30": 19, "30 to 40": 5, "40 to 50": 8, "50 to 60": 5, "60 to 70": 1, "over 70": 4}, "percent_of_heat_by_branch": {"1": 26, "2": 36, "3": 16, "4": 5, "5": 7, "6": 6, "7 to 24": 4}, "modes_that_carry_the_most_heat": [{"branch": 2, "at": "q = (1/9, 1/7, 1/11)", "equivalent_wavevectors": 8, "frequency_cm-1": 15, "speed_km_per_s": 2.1, "lifetime_ps": 50, "percent_of_heat": 3.4}, {"branch": 3, "at": "q = (0, 0, 1/11)", "equivalent_wavevectors": 2, "frequency_cm-1": 16, "speed_km_per_s": 3.1, "lifetime_ps": 61, "percent_of_heat": 3.1}, {"branch": 3, "at": "q = (1/9, 0, 0)", "equivalent_wavevectors": 2, "frequency_cm-1": 12, "speed_km_per_s": 2.6, "lifetime_ps": 83, "percent_of_heat": 2.5}, {"branch": 2, "at": "q = (0, 1/7, 1/11)", "equivalent_wavevectors": 4, "frequency_cm-1": 13, "speed_km_per_s": 1.7, "lifetime_ps": 86, "percent_of_heat": 2.2}, {"branch": 3, "at": "q = (1/9, 0, 1/11)", "equivalent_wavevectors": 4, "frequency_cm-1": 18, "speed_km_per_s": 2.7, "lifetime_ps": 36, "percent_of_heat": 2.2}, {"branch": 2, "at": "q = (1/9, 1/7, 0)", "equivalent_wavevectors": 4, "frequency_cm-1": 8, "speed_km_per_s": 1.2, "lifetime_ps": 150, "percent_of_heat": 2.1}, {"branch": 3, "at": "q = (1/9, 1/7, 0)", "equivalent_wavevectors": 4, "frequency_cm-1": 23, "speed_km_per_s": 3.0, "lifetime_ps": 24, "percent_of_heat": 2.0}, {"branch": 2, "at": "q = (1/9, 0, 1/11)", "equivalent_wavevectors": 4, "frequency_cm-1": 11, "speed_km_per_s": 1.7, "lifetime_ps": 80, "percent_of_heat": 2.0}], "heat_capacity_weighted_anharmonic_linewidth_percent_of_frequency": 4.6, "that_linewidth_without_four_phonon_scattering_percent": 2.8, "cubic_forces_at_classical_thermal_displacements_percent_of_harmonic": 22, "four_phonon_percent_of_heat_carrying_phonons_scattering": 42, "tunnelling_percent_of_conductivity": 8}, "ground_state": {"method": "r²SCAN+rVV10", "program": "dft", "energy_above_hull_meV_per_atom": 102, "magnetic_order": "none"}, "notes_on_the_results": {"notes": ["The conductivity would be 95% higher without four-phonon scattering, and 1% lower in the relaxation-time approximation. The rise without four-phonon scattering is more than those collisions' share suggests, partly since it rests on modes with little other scattering, which are sampled coarsely.", "Our own correction for the longest sound waves, which phono3py's mesh samples poorly, gives 12% of the conductivity.", "The grains' walls are taken to scatter every phonon. The conductivity in grains includes 0.08 W/(m K) of tunnelling, which was calculated again with the walls' scattering added to the modes' widths. The values by axis within one grain include tunnelling.", "Tunnelling isn't calculated again for the mean values without four-phonon scattering and with one isotope of each element, but is held at 0.08 W/(m K).", "By the fitted force constants, the lowest optical mode at Γ is 29 cm⁻¹, with 75% of its kinetic energy on Ag (42% on Ag2 and 33% on Ag1) and 21% on Se; and the lowest mode of the waves that double the cell, at q = (0, 0, 1/2), is 13 cm⁻¹, moving the atoms mostly along a, with 64% of its kinetic energy on Ag (63% on Ag2), 16% on Se and 14% on S. Under 40 cm⁻¹ the fit can be off by tens of cm⁻¹, and can hide a weak instability. A mode can be low because its atoms are heavy, so these shares needn't show which atom is held most loosely.", "At 300 K its phonons are strongly damped. Heat then also shifts their frequencies, which is left out, and can change the value by a third or more.", "A separate calculation of its harmonic spectrum, by frozen waves, found no imaginary mode at its own wavevectors."]}, "run_times": {"this_property": ["Drawing of randomly displaced supercells: 2 s on 4 vCPUs (AMD EPYC).", "r²SCAN+rVV10 single point, 122 runs: from 8 s (32 atoms, 2×2×2 k-mesh) to 23 s (40 atoms, 16 k-points) on 16 vCPUs, summing to 26 min.", "r²SCAN+rVV10 single point, 60 runs: from 19 s (24 atoms, 2×2×2 k-mesh) to 30 s (24 atoms, 12 k-points) on 4 vCPUs (AMD EPYC), summing to 24 min.", "r²SCAN DFPT permittivity and Born charges with their ground state (8 atoms, 108 k-points, further k-points of its own for the field's response): 19 s on 16 vCPUs (AMD EPYC).", "phono3py and FourPhonon, phonon Boltzmann transport with three-phonon scattering and randomly sampled four-phonon processes, after a fit of force constants to given forces (8 atoms, 1,386 three-phonon q-points): 3.8 min on 16 vCPUs (AMD EPYC).", "Together these used 9.7 vCPU-hours."]}}